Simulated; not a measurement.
{"material": "amorphous Al₇₂Si₂₈ oxide", "nominal_atomic_percent": {"Al": 27.27, "O": 62.12, "Si": 10.61}, "how_its_cells_were_made": "The learned potential PET-MAD-S 1.6 cooled 6 melts of about 102 atoms (starting temperature 3600 to 4300 K) at 78 to 94 K/ps, with its pressure corrected to DFT's, to 45% of their starting temperature, and then to 300 K in a few ps. VASP, in r²SCAN+rVV10 without spin, then relaxed each glass's atoms and volume at 0 K. Springs kept the hot anions from pairing. So fast a quench leaves more disorder than a real glass has, and the composition may really crystallise or unmix.", "cell": "Number 3 of 6. One cell's values scatter about the glass's.", "atoms_in_the_cell": {"Al": 28, "O": 64, "Si": 11}, "structure": {"method": "A learned potential's quench, last relaxed in r²SCAN+rVV10 by our DFT code.", "cubic_cell_side_angstrom": 10.633, "positions_angstrom": {"Al": [[5.47, 3.41, 6.7], [8.17, 8.48, 0.46], [6.77, 5.59, 8.32], [7.69, 0.84, 0.08], [0.75, 5.41, 2.31], [8.86, 6.24, 6.22], [5.9, 8.76, 2.63], [9.55, 3.04, 0.99], [8.09, 8.36, 7.74], [3.49, 4.98, 7.72], [5.85, 7.93, 10.13], [4.7, 7.5, 4.57], [2.65, 8.08, 2.97], [2.69, 2.44, 5.89], [2.76, 3.04, 2.7], [4.06, 1.03, 9.32], [3.93, 10.08, 6.61], [10.36, 9.06, 6.27], [0.77, 7.23, 0.37], [7.96, 2.54, 8.67], [10.38, 2.47, 3.42], [1.49, 4.07, 10.11], [8.96, 0.02, 2.62], [4.13, 0.43, 4.0], [2.51, 7.23, 6.18], [6.89, 4.74, 0.13], [3.16, 5.12, 4.46], [6.59, 0.56, 7.46]], "O": [[7.77, 0.69, 6.04], [9.39, 2.48, 7.41], [4.29, 0.21, 0.22], [2.59, 9.9, 3.26], [5.22, 10.35, 2.71], [7.17, 5.23, 3.12], [8.98, 8.0, 5.96], [8.59, 2.32, 10.35], [6.01, 3.48, 5.03], [4.03, 1.69, 2.59], [4.19, 8.2, 9.82], [10.02, 4.98, 6.42], [0.01, 3.75, 2.28], [0.11, 0.1, 9.64], [7.81, 10.11, 3.8], [3.14, 0.74, 5.52], [1.41, 1.74, 3.22], [2.35, 1.43, 9.3], [3.24, 3.3, 4.44], [9.96, 8.24, 10.58], [7.37, 5.62, 5.62], [2.7, 5.4, 6.16], [2.77, 6.99, 4.36], [1.06, 2.85, 6.24], [1.48, 8.28, 9.67], [7.52, 0.68, 8.96], [0.79, 5.48, 0.42], [8.43, 4.56, 1.1], [6.61, 2.39, 7.48], [5.31, 5.07, 7.49], [6.29, 6.24, 9.92], [2.93, 6.87, 7.98], [2.8, 9.57, 7.94], [1.13, 8.18, 6.11], [4.02, 8.37, 5.96], [8.08, 6.59, 7.82], [5.42, 10.61, 5.25], [6.38, 8.61, 1.01], [9.3, 1.71, 2.22], [9.83, 8.92, 8.08], [0.48, 2.59, 0.03], [9.45, 2.34, 4.82], [3.76, 3.17, 7.09], [10.29, 0.15, 6.11], [5.33, 4.35, 0.8], [6.89, 9.32, 6.81], [4.8, 2.56, 9.69], [3.18, 4.62, 9.49], [8.49, 10.16, 0.98], [0.71, 4.15, 8.54], [1.43, 7.39, 1.95], [1.56, 0.34, 1.05], [8.23, 7.09, 1.51], [7.46, 4.2, 9.14], [4.39, 7.88, 2.8], [2.28, 4.83, 2.93], [4.88, 0.33, 7.88], [9.88, 5.96, 3.09], [7.4, 8.57, 9.42], [4.95, 5.73, 4.48], [6.3, 8.35, 4.36], [10.58, 10.13, 3.04], [6.45, 1.41, 1.15], [2.83, 3.34, 0.87]], "Si": [[8.49, 5.75, 2.32], [1.34, 0.17, 2.65], [6.43, 4.94, 4.54], [4.15, 3.72, 10.56], [0.05, 3.71, 7.15], [9.27, 1.37, 6.06], [5.01, 0.82, 1.51], [6.91, 9.81, 5.15], [0.03, 9.17, 9.42], [2.98, 8.25, 8.81], [1.17, 1.14, 10.33]]}}, "density": {"method": "The volume that VASP's r²SCAN+rVV10 gave after the learned potential's quench.", "known_error": "It was 4% from the measured density (root mean square) in 45 oxide glasses and dense films.", "g_per_cm3": 2.88}, "thermal_conductivity": {"method": "Calculated by the harmonic theory of Allen and Feldman, in r²SCAN+rVV10 without spin, by our plane-wave PAW DFT code. That relaxed the cell's atoms again at its volume, to 0.003 eV/Å, and found its force constants by perturbation theory, at 500 eV and Γ. They were interpolated to 4×4×4 wavevectors, with the long-ranged forces of the Born charges. A mode's diffusivity sums its couplings to the others by the heat flux, and we gave that sum's delta function a Gaussian's standard deviation of 1.5 meV, which is four spacings of the lower half of the modes. The modes have Bose–Einstein statistics, and the structure is frozen at every temperature. Anharmonicity, the long free paths of sound waves, any electrons' heat and a film's interfaces are left out.", "known_error": "It usually reads low, and it failed its check on films. For about 55 bulk oxide glasses at room temperature, it gave a median 0.8 of the measured value, and 0.65 to 1.1 for eight in ten. About a quarter of those were measured as diffusivities, which we multiplied by our own heat capacities. For 19 oxide and nitride films the median was 0.8 too, but that range was 0.5 to 1.6, and it predicted the changes between one laboratory's films no better than assuming none. In–Zn and In–Ga–Zn oxides read 0.45 to 0.75, and no oxide of Hf or Zr could be checked. Other temperatures are nearly unchecked, and the cold values can be much lower still, as Si₃N₄'s was at 100 K.", "at_300_k_w_per_m_k": 1.21, "along_x_y_and_z_at_300_k_w_per_m_k": [1.22, 1.16, 1.26], "by_temperature_w_per_m_k": {"100 K": 0.476, "150 K": 0.739, "200 K": 0.944, "250 K": 1.1, "300 K": 1.21, "400 K": 1.36, "500 K": 1.45, "600 K": 1.5}}, "dielectric_response": {"method": "Perturbation theory in r²SCAN+rVV10 by our DFT code, on a shifted 2×2×2 mesh, with the ions' part from the harmonic modes at Γ. One soft mode can dominate that part in a cell.", "known_error": "These weren't themselves checked against measurements. In 356 oxide cells both constants were a median 2% above those of a method in VASP, whose static constant erred by about 25% against measured oxides. That one was 1.6 to 1.8 times too high for five of nine films with much La or Zr, and only 0.4 to 0.6 of the four highest measured constants, those of Nb₂O₅, SrTa₂O₆, LaLuO₃ and a bismuth borate.", "electronic_dielectric_constant": 2.62, "static_dielectric_constant": 6.95, "mean_born_charges_e": {"Al": 2.75, "O": -1.75, "Si": 3.2}}, "run_times": ["r²SCAN+rVV10 relaxation, perturbation theory with a field and Allen–Feldman sums in our DFT code (103 atoms): 399 s on 16 vCPUs (AMD EPYC)."]}